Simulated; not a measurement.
{"formula": "SrPd4In", "space_group": "F-43m", "property": "orbital make-up of the electronic states", "method": {"name": "r²SCAN, with Löwdin's projections of the states", "program": "our DFT code", "known_error": "In our tests on 61 crystals, our DFT code and VASP agreed within 0.05 eV on a centre and 1 point on a share nine times in ten, but another choice of orbitals often changes a share by 10 to 60% of itself, and typically moves a centre by 0.1 eV, or by 0.3 for an early metal's d and 0.7 for a metal's p."}, "notes": ["Our DFT code projects the states on free atoms' orbitals, made orthogonal by Löwdin's method, and our own script averages over energy, so counts and shares are approximate.", "A shell's centre is the mean energy of the middle 80% of its filled states, over all its element's atoms, and its marks are the means around their 10% and 90% points. Its count includes its share of the bonds, so a formally empty shell has one too.", "Energies are from the Fermi level, and states are counted down to −12 eV, or −17 for In 5s and In 5p. A shell may have gaps between its marks, so its centre is a mean and needn't be a level. Weight in a distant band can pull a mark far out, and the centre too.", "Densities of states are of both spins, and are converged to about 5%, except beside narrow peaks and in dips. Those at the Fermi level are averaged over about 0.1 eV, so beside a steep edge they take in its tail.", "The rest of the states lies in shells that aren't named, such as most elements' outer s, or in no orbital, as between the atoms. Most metals' empty p shells aren't projected on, so their neighbours' counts and shares take in part of that weight.", "The empty d shell of Sr is projected on for the shares, and not for the counts.", "The d shell of Sr is wide enough to take in part of the neighbours' states, so its weight at the Fermi level can be too high.", "These states are calculated without spin–orbit coupling, which would split In 5p."], "structure": {"cell": {"a": 7.674}, "sites": [["Sr", "4a", 0, 0, 0], ["Pd", "16e", 0.6242, 0.6242, 0.6242], ["In", "4c", 0.25, 0.25, 0.25]], "relaxed_in": "r²SCAN", "starting_structure": "a calculated one from the Alexandria database"}, "values": {"filled_shells": {"Pd 4d": {"electrons_per_atom": 9.4, "centre_eV": -2.57, "lower_mark_eV": -4.2, "upper_mark_eV": -1.0}, "In 5s": {"electrons_per_atom": 1.5, "centre_eV": -5.02, "lower_mark_eV": -6.7, "upper_mark_eV": -0.7}, "In 5p": {"electrons_per_atom": 1.9, "centre_eV": -2.98, "lower_mark_eV": -4.4, "upper_mark_eV": -0.9}}, "states_at_the_fermi_level_per_eV_per_atom": 0.44, "mean_states_per_eV_per_atom_in_ranges_from_the_fermi_level": {"−1.5 to 0 eV": 1.06, "−0.3 to 0 eV": 0.48, "0 to 0.3 eV": 0.37, "0 to 1.5 eV": 0.4}, "shares_at_the_fermi_level_percent": {"Pd 4d": 74, "Sr 4d": 6, "In 5p": 6, "In 5s": 3, "the rest": 12}, "states_at_the_fermi_level_per_eV_per_atom_of_its_element": {"Sr 4d": 0.16, "Pd 4d": 0.49, "In 5s": 0.08, "In 5p": 0.16}}, "ground_state": {"method": "r²SCAN", "program": "our DFT code", "energy_above_hull_meV_per_atom": 88, "magnetic_order": "none"}, "notes_on_the_results": {"notes": ["Within 1.5 eV of the Fermi level the density of states, per eV and atom and averaged over about 0.1 eV, is highest (2.95) at the lower end of that range. Within 1.5 eV of the Fermi level it is lowest (0.24) at +0.35 eV."]}, "run_times": {"this_property": ["Our DFT code, r²SCAN single point with density of states, 2 runs (6 atoms, 8×8×8 k-mesh, 15×15×15 k-mesh for the density of states): 20 s each on 4 vCPUs (AMD EPYC).", "Of these, the runs added for the analysis of the shells (methods run: r²SCAN) used 80 vCPU-seconds.", "Of these, the runs added for the analysis of the Fermi level (methods run: r²SCAN) used 80 vCPU-seconds.", "A calculation may also rest on runs that weren't added for it."]}}